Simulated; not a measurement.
{"material": "bilayer SrCl₂O₄", "family": "bilayers of layered halides, oxides and other crystals", "design": {"layer": "SrCl2O4"}, "joint": "bilayer SrCl₂O₄", "method": "Two layers in vacuum, at 0 K, with their atoms and lattice relaxed in r²SCAN+rVV10 (PAW, 500 eV, and 700 eV for the lattice). They are also pressed up to 1.2 Å closer and relaxed again, and the lower minimum is kept. Stiffnesses are those between the layers' centres of mass, with each plane of atoms free to move as a whole, and that for shear is the mean of two directions. The parted layers keep the joint's lattice. Where a crystal has two unlike gaps that alternate, only one is calculated. Band gaps are found on a k-mesh, where any spin–orbit shift is r²SCAN's, and any shift to HSE06 is interpolated from a mesh that may be coarser. Energies and forces have no spin–orbit coupling or dipole correction. No other stacking, magnetic order or charge-density wave is sought.", "check_against_measurements": {"summary": "The gap was compared with those of 43 bulk crystals (Crystallography Open Database), 36 of them with halogens outermost. On the 40 that gave a value it was 0.02 Å too wide on average, and 0.11 Å off in a change between two of them, against 1.0 Å for predicting none. Only three had gaps under 2 Å, which came out about 0.16 Å too narrow, and without them the error is 0.09 Å against 0.46. All but one had at most 8 atoms in a layer's cell, as only half of the list does. The comparison leaves out hydroxides, which are unchecked, and five layers with pnictogens outermost that had been compared earlier, one of which was 1.1 Å wider than its bulk crystal. The stiffnesses were compared with 13 crystals' each, nearly all from a bulk crystal's elastic constants or vibrations, which needn't be a bilayer's. A change in the shear stiffness was off by a factor of 2.3, against 2.7 for predicting none, and one in the normal stiffness by a factor of 2.6, which is no better than predicting none. Without that same pnictogen the factors are 1.5 and 1.9. The work of separation is unchecked.", "properties": {"gap between the layers": {"bar": "met", "least_change_taken_as_resolved": "0.35 Å"}}, "failed": {"normal stiffness": "an error in a change of 0.96 in the logarithm, against a bar of 0.25 and 0.88 for predicting no change"}}, "start": "The layers began as they lie in a measured crystal, of space group 68 (the Crystallography Open Database's entry 2207380; Smolentsev and Naumov, Acta Crystallographica E, 2005). Their gap began at 1.90 Å. Once relaxed, they were pressed 0.9 Å closer and relaxed again, which led to the same energy, within 0.002 J/m².", "spins": "The calculation has no spin polarisation.", "k_mesh": [9, 9], "values": {"normal_stiffness_GPa_per_nm": 59.5, "breathing_mode_per_cm": 39.8, "breathing_mode_share_of_rigid_motion": 0.99, "shear_stiffness_GPa_per_nm": 31.8, "shear_modes_per_cm": [26.8, 31.2], "gap_between_outermost_nuclei_angstrom": 1.762, "nearest_atoms": "Cl–Cl", "nearest_distance_angstrom": 3.44, "work_of_separation_J_per_m2": 0.309, "rigid_pull_angstrom_and_J_per_m2": [[-0.3615, 0.0628], [-0.1815, 0.0132], [-0.0015, 0.0], [0.1785, 0.0089], [0.3585, 0.0301], [0.5385, 0.0571], [0.7185, 0.086], [0.8985, 0.1141], [1.0785, 0.1402]], "one_layer_as_it_lies_in_the_joint": {"method": "HSE06 plus r²SCAN's spin–orbit shift", "band_gap_eV": 4.71}, "bilayer": {"method": "HSE06 plus r²SCAN's spin–orbit shift", "band_gap_eV": 4.34}}, "structure_before_relaxing": {"lattice_angstrom": [[5.979, 0.0, 0.0], [0.0, 5.98, 0.0], [0.0, 0.0, 25.92]], "symbols": ["Sr", "O", "Sr", "O", "O", "O", "O", "O", "O", "O", "Cl", "Cl", "Cl", "Cl", "Sr", "O", "Sr", "O", "O", "O", "O", "O", "O", "O", "Cl", "Cl", "Cl", "Cl"], "positions_angstrom": [[0.0, 2.99, 9.772], [0.894, 0.931, 8.429], [2.99, 0.0, 9.772], [2.096, 3.921, 8.429], [0.894, 5.049, 11.115], [2.096, 2.059, 11.115], [5.085, 0.931, 11.115], [3.883, 3.921, 11.115], [5.085, 5.049, 8.429], [3.883, 2.059, 8.429], [0.0, 0.0, 7.535], [2.99, 2.99, 7.535], [0.0, 0.0, 12.009], [2.99, 2.99, 12.009], [0.0, 0.0, 16.148], [0.894, 3.921, 14.805], [2.99, 2.99, 16.148], [2.096, 0.931, 14.805], [0.894, 2.059, 17.491], [2.096, 5.049, 17.491], [5.085, 3.921, 17.491], [3.883, 0.931, 17.491], [5.085, 2.059, 14.805], [3.883, 5.049, 14.805], [0.0, 2.99, 13.911], [2.99, 0.0, 13.911], [0.0, 2.99, 18.385], [2.99, 0.0, 18.385]], "layer": [0, 0, 0, 0, 0, 0, 0, 0, 0, 0, 0, 0, 0, 0, 1, 1, 1, 1, 1, 1, 1, 1, 1, 1, 1, 1, 1, 1]}, "structure": {"lattice_angstrom": [[5.9186, 0.0, 0.0], [0.0, 5.9438, 0.0], [0.0, 0.0, 25.92]], "symbols": ["Sr", "O", "Sr", "O", "O", "O", "O", "O", "O", "O", "Cl", "Cl", "Cl", "Cl", "Sr", "O", "Sr", "O", "O", "O", "O", "O", "O", "O", "Cl", "Cl", "Cl", "Cl"], "positions_angstrom": [[0.0, 2.972, 9.888], [0.914, 0.917, 8.593], [2.959, 0.0, 9.888], [2.046, 3.889, 8.593], [0.902, 5.014, 11.188], [2.057, 2.042, 11.188], [5.016, 0.93, 11.188], [3.862, 3.902, 11.188], [5.005, 5.026, 8.593], [3.873, 2.055, 8.593], [0.0, 0.0, 7.704], [2.959, 2.972, 7.704], [0.0, 0.0, 12.08], [2.959, 2.972, 12.08], [0.0, 0.0, 16.033], [0.902, 3.902, 14.733], [2.959, 2.972, 16.033], [2.057, 0.93, 14.733], [0.914, 2.055, 17.328], [2.046, 5.026, 17.328], [5.005, 3.889, 17.328], [3.873, 0.917, 17.328], [5.016, 2.042, 14.733], [3.862, 5.014, 14.733], [0.0, 2.972, 13.842], [2.959, 0.0, 13.842], [0.0, 2.972, 18.218], [2.959, 0.0, 18.218]], "layer": [0, 0, 0, 0, 0, 0, 0, 0, 0, 0, 0, 0, 0, 0, 1, 1, 1, 1, 1, 1, 1, 1, 1, 1, 1, 1, 1, 1]}, "run_times": ["r²SCAN+rVV10 relaxation of the lattice in the DFT code, 2 runs (28 atoms): 497 to 652 s each on 16 vCPUs (Intel Xeon).", "r²SCAN+rVV10 relaxation, 3 runs (14 to 28 atoms): 32 to 38 s each on 16 vCPUs (AMD EPYC, Intel Xeon).", "r²SCAN+rVV10 single points, 13 runs (28 atoms): 15 to 333 s each on 16 vCPUs (AMD EPYC, Intel Xeon).", "r²SCAN+rVV10 band edges, 4 runs (14 to 28 atoms): 6 to 16 s each on 16 vCPUs (AMD EPYC).", "r²SCAN spin–orbit band edges, 2 runs (14 to 28 atoms): 25 to 171 s each on 60 vCPUs (AMD EPYC).", "HSE06 band edges, 2 runs (14 to 28 atoms): 33 to 152 s each on 16 vCPUs (AMD EPYC, Intel Xeon)."]}